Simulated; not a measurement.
{"formula": "Ba2La2MnW2O12", "space_group": "R-3m", "property": "magnetic ground state among collinear orders", "method": {"name": "r²SCAN+U (U = 1.7 eV on Mn and 3 eV on W)", "program": "dft", "known_error": "On oxides and halides with a U in our tests, it told rightly whether a magnet has a net moment or is an antiferromagnet in 158 of 184, missed measured ordered moments by 0.3 μB on average, and gave an order to 10 of 11 that really have none. Its competing phases and elements may have used one too. Put on one zero, their energies agreed within 0.13 meV per atom in nine of ten, but about one magnetic run in fifty ended in another state."}, "notes": ["The moments are spins alone, and a site's is that within a sphere whose radius is about 0.4 of its atom's shortest bond.", "The values with spin–orbit coupling rest on a further run, with no atom moved and the spins started along c. All the others leave it out.", "In our tests on oxides of divalent Mn or Ni, the gap in r²SCAN with a U was mostly too narrow, by up to 1.8 eV.", "The nearest spins form triangles, whose three spins can't all be opposed. So a non-collinear order, which this search leaves out, may be lower."], "caution": "Some of these results are doubtful; see the notes after them.", "structure": {"cell": {"a": 5.719, "c": 27.394}, "sites": [["Ba", "6c", 0, 0, 0.1336], ["La", "6c", 0, 0, 0.2942], ["Mn", "3a", 0, 0, 0], ["W", "6c", 0, 0, 0.4202], ["O", "18h", 0.1517, 0.8483, 0.6277], ["O", "18h", 0.1655, 0.8345, 0.4513]], "relaxed_in": "r²SCAN+U (U = 1.7 eV on Mn and 3 eV on W)", "starting_structure": "a calculated one from the Materials Project"}, "values": {"magnetic_order": "antiferromagnetic", "kind_of_order_is_decided_in_this_method": true, "net_moment_μB_per_formula_unit": 0.0, "site_moments_μB": {"Mn": [4.09, -4.09]}, "with_spin_orbit": {"sizes_of_spin_moments_μB": {"Mn": 4.09}}, "without_it_on_the_same_k_points": {"sizes_of_spin_moments_μB": {"Mn": 4.09}}, "list_of_orders": [{"order": "the ground state's order (spins opposed in 2/3 of the Mn–Mn pairs at 5.72 Å and 1/3 at 9.71 Å)", "energy_meV_per_magnetic_atom": -3.9}, {"order": "spins opposed in 2/3 of the Mn–Mn pairs at 5.72 Å and 2/3 at 9.71 Å", "energy_meV_per_magnetic_atom": -3.9}, {"order": "spins opposed in none of the Mn–Mn pairs at 5.72 Å and all at 9.71 Å", "energy_meV_per_magnetic_atom": 0.0}, {"order": "parallel spins", "energy_meV_per_magnetic_atom": 0}]}, "ground_state": {"method": "r²SCAN+U", "program": "dft", "energy_above_hull_meV_per_atom": 41}, "notes_on_the_results": {"notes": ["By their coarse meshes of k-points, the list's energies can be several meV off.", "Spins are opposed in 2/3 of the Mn–Mn pairs at 5.72 Å. The spins form alternating (101) layers, 4.9 Å apart.", "This is the lowest state found from four collinear starts. The list's distances and energies, per Mn, are from rougher runs with fewer k-points, on the structure relaxed from parallel spins. With the full k-points, and relaxed only where that promised a gain, this state lies 3.6 meV per Mn below parallel spins. Relaxing this order promised next to no gain, so its structure is the one to which the parallel start relaxed."]}}